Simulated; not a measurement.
{"formula": "LaCu2InGe", "space_group": "P4/nmm", "property": "relaxed structure and formation energy", "method": {"name": "r²SCAN", "program": "dft", "known_error": "On alloys and other crystals with few anions or none in our tests, it missed measured formation enthalpies by 0.05 eV per atom and volumes by 1.5% on average. Its competing phases and elements may have used any of our builds. Put on one zero, their energies agreed within 0.13 meV per atom in nine of ten, but about one magnetic run in fifty ended in another state."}, "notes": ["The hull is built from a list of measured and predicted phases of these elements, in the same method. Most of those were relaxed by a learned potential and then loosely by DFT, which in a few left the potential's cell as it was.", "In our tests the cohesive energies of 22 transition metals missed by 0.4 eV per atom on average, and a compound carries its elements' errors in proportion.", "The states at the Fermi level are averaged over about 0.1 eV.", "A label such as Cu1 counts that element's sites, in the structure's order.", "The formation energy is relative to double hcp La, fcc Cu, tetragonal In and diamond Ge.", "Our list of phases has no other structure of this formula, so none was compared."], "values": {"formation_energy_eV_per_atom": -0.537, "energy_above_hull_meV_per_atom": 0, "cohesive_energy_eV_per_atom": 4.14, "band_gap_eV": 0.0, "states_at_fermi_level_per_eV_per_atom": 0.38, "unenhanced_sommerfeld_coefficient_mJ_per_K2_per_mol_of_atoms": 0.88, "density_g_per_cm3": 7.7, "volume_Å3_per_atom": 19.57, "magnetic_order": "none", "dimensions_of_bonding": 3, "is_polar": false, "nearest_neighbours_Å": {"Cu–Ge": 2.39, "Cu–In": 2.69, "La–Cu": 3.2}, "neighbours": {"La": "8 Cu (4 at 3.20 and 4 at 3.31 Å), 4 Ge at 3.23 Å and 4 In at 3.63 Å [1 more Ge at 3.66 Å]", "Cu1": "4 Ge at 2.50 Å, 4 Cu at 3.04 Å and 4 La at 3.20 Å", "Cu2": "1 Ge at 2.39 Å, 4 In at 2.69 Å and 4 La at 3.31 Å", "In": "4 Cu at 2.69 Å, 4 In at 3.04 Å and 4 La at 3.63 Å [distorted cuboctahedron]", "Ge": "5 Cu (1 at 2.39 and 4 at 2.50 Å) and 4 La at 3.23 Å [1 more La at 3.66 Å]"}, "shortest_distances_of_other_pairs_Å": {"Ge–Ge": 3.98}, "lowest_mixture_of_other_formulas": [{"formula": "La3Cu4Ge4", "space_group": "Immm", "share_of_atoms": 0.367, "formation_energy_eV_per_atom": -0.681, "structure_is_from": "OQMD"}, {"formula": "LaCuIn3", "space_group": "I4mm", "share_of_atoms": 0.333, "formation_energy_eV_per_atom": -0.489, "structure_is_by_analogy": true}, {"formula": "LaCu2Ge2", "space_group": "I4/mmm", "share_of_atoms": 0.167, "formation_energy_eV_per_atom": -0.601, "structure_is_from": "the Materials Project"}, {"formula": "Cu", "share_of_atoms": 0.133}], "energy_above_that_mixture_meV_per_atom": -25}, "structure": {"origin_choice": 2, "cell": {"a": 4.297, "c": 10.6}, "sites": [["La", "2c", 0.25, 0.25, 0.224], ["Cu", "2a", 0.75, 0.25, 0], ["Cu", "2c", 0.25, 0.25, 0.6529], ["In", "2b", 0.75, 0.25, 0.5], ["Ge", "2c", 0.25, 0.25, 0.8787]], "relaxed_in": "r²SCAN", "before_relaxation": {"source": "a guess, made by putting other elements into a known structure and scaling its cell", "space_group": "P4/nmm", "origin_choice": 2, "cell": {"a": 4.325, "c": 10.394}, "sites": [["La", "2c", 0.25, 0.25, 0.2429], ["Cu", "2a", 0.75, 0.25, 0], ["Cu", "2c", 0.25, 0.25, 0.631], ["In", "2b", 0.75, 0.25, 0.5], ["Ge", "2c", 0.25, 0.25, 0.8695]]}}, "notes_on_the_results": {"notes": ["DFT reaches this structure both by itself and after a learned potential has taken the relaxation's first steps. No distortion of lower symmetry was looked for, except any that an order of spins or orbitals brings, so the crystal may be unstable against one.", "No lower state came from starting with parallel or opposed spins."]}, "run_times": {"relaxation_and_ground_state": ["The learned potential PET-MAD, first guess at the structure, which DFT may not use (10 atoms): 16 s on 4 vCPUs (AMD EPYC).", "r²SCAN single point, 9 runs (10 atoms): from 8 s (192 k-points, light settings) to 20 s (192 k-points, spin-polarised, light settings) on 4 vCPUs (AMD EPYC), summing to 2.0 min.", "r²SCAN single point, 4 runs (20 atoms, spin-polarised, light settings): from 12 s (98 k-points) to 20 s (96 k-points) on 16 vCPUs, summing to 63 s.", "r²SCAN relaxation, 2 runs (10 atoms, 5 steps): 17 s (100 k-points) and 20 s (196 k-points) on 4 vCPUs (AMD EPYC).", "r²SCAN single point with band energies (10 atoms, 256 k-points, bands at 115 k-points): 12 s on 16 vCPUs (AMD EPYC).", "Together these used 32 vCPU-minutes."]}}